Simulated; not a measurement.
{"formula": "CrF2", "space_group": "P2_1/c", "property": "relaxed structure and ground state", "method": {"name": "PBE", "program": "VASP 6.6.1", "in_general": "The crystal is relaxed with density functional theory in VASP, a plane-wave PAW code, using PBE, a GGA functional, with spin. DFT starts from a learned potential's guess (PET-MAD or PET-OMat) where that lies near the starting structure, and from the starting structure too where the guess goes far. A few collinear magnetic orders are tried wherever a moment survives, and the relaxation keeps the starting symmetry unless such an order lowers it. All this is at 0 K, for perfectly ordered crystals, without zero-point energy, spin–orbit coupling, a Hubbard U or long-range dispersion forces. VASP gives the energies, forces and stresses, and our own optimiser moves the atoms and the cell, with the stress corrected for the finite cutoff."}, "structure": {"cell": {"a": 3.736, "b": 4.702, "c": 5.515, "beta": 120.14}, "sites": [["Cr", "2a", 0, 0, 0], ["F", "4e", 0.2297, 0.2034, 0.7935]], "relaxed_in": "PBE", "starting_structure": "a measured one from the Crystallography Open Database", "before_relaxation": {"space_group": "P2_1/c", "cell": {"a": 3.505, "b": 4.718, "c": 5.561, "beta": 122.27}, "sites": [["Cr", "2a", 0, 0, 0], ["F", "4e", 0.253, 0.203, 0.797]]}}, "values": {"volume_Å3_per_atom": 13.96, "density_g_per_cm3": 3.57, "formation_energy_eV_per_atom": -2.216, "band_gap_eV": 1.49, "least_direct_gap_eV": 1.58, "magnetic_order": "antiferromagnetic", "net_spin_moment_μB_per_formula_unit": 0.0, "largest_atomic_spin_moment_μB": 3.0}, "measured": ["Measured at an unlisted temperature: a = 3.505 Å, b = 4.718 Å, c = 5.561 Å and β = 122.27° (Wyckoff, Crystal Structures, volume 1, 1963; COD 9009095). The relaxed volume is 7.8% larger. In the measured cell, the relaxed fractional coordinates put every atom within 0.08 Å of its measured place."], "notes_on_the_results": {"notes": ["Relaxed CrF₂: space group P2_1/c, 6 atoms in the primitive cell, 13.96 Å³ per atom, 3.57 g/cm³", "Neighbours: Cr has 6 F (4 at 1.98 and 2 at 2.68 Å) [CrF₄ square]. F has 3 Cr (2 at 1.98 and 1 at 2.68 Å, the nearest two 133° apart). The shortest Cr–Cr distance is 3.62 Å.", "The strongest bonds, judged by their lengths, form layers, and the shortest contact between those is Cr–F at 2.68 Å.", "Formation energy: −2.216 eV per atom, from antiferromagnetic bcc Cr (space group Im-3m) and F₂ molecules.", "Magnetism: antiferromagnetic, with no net moment. Spins are opposed in all of the Cr–Cr pairs at 3.62 Å and in none at 3.74 Å. The spins form alternating (001) layers, 2.4 Å apart. The moments within atomic spheres, whose radii are about 0.4 of each atom's shortest bond and so grow with it, are Cr ±3.00 μB.", "This is the lowest state found from 15 collinear starts. On the structure relaxed from parallel spins, rougher runs with fewer k-points give the states these energies in meV per Cr, by the share of Cr–Cr pairs that are opposed: this order (all at 3.64 Å, none at 3.68 Å and none at 4.73 Å), −3.7; half at 3.64 Å, none at 3.68 Å and all at 4.73 Å, −2.0; half at 3.64 Å, none at 3.68 Å and none at 4.73 Å, −2.0; all at 3.64 Å, all at 3.68 Å and none at 4.73 Å, −1.1; parallel, 0. With each relaxed and with the full k-points, this state lies 5.9 meV per Cr below parallel spins. The list leaves out further states, from +4.4 up.", "Band gap (PBE): 1.49 eV, indirect, from the zone-boundary point k = (0, 0, 0.5) to a point near k = (0.14, 0.42, −0.51). The least direct gap is 1.58 eV, at a point near k = (0.12, 0.37, −0.46). Here k is in the reciprocal axes of the conventional cell."]}, "run_times": {"this_calculation": ["VASP, PBE single point, 22 runs (spin-polarised, light settings): from 17 s (6 atoms, 48 k-points) to 1.7 min (12 atoms, 90 k-points) on 16 vCPUs, summing to 16 min.", "The learned potential PET-OMat, finite-difference Hessian to precondition DFT's relaxation, 5 runs (6 atoms): 6 to 10 s each on 4 vCPUs (AMD EPYC), summing to 43 s.", "VASP, PBE relaxation, 5 runs (6 atoms, spin-polarised): from 76 s (60 k-points, 4 steps) to 3.0 min (120 k-points, 5 steps) on 16 vCPUs, summing to 10 min.", "VASP, PBE single point with band energies (6 atoms, 224 k-points, bands at 443 k-points, spin-polarised): 3.1 min on 16 vCPUs (AMD EPYC).", "Together these used 7.9 vCPU-hours."]}}